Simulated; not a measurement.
{"formula": "Ba4Zr3TiO12", "space_group": "I4mm", "property": "band gap", "method": {"name": "HSE06, without phonons or spin–orbit coupling, but for the values that name the coupling", "program": "dft"}, "notes": ["Whether the gap is direct is left open, since the calculated cell is nearly 4 copies of a smaller one, whose bands it folds together."], "structure": {"cell": {"a": 8.302, "c": 8.323}, "sites": [["Ba", "8c", 0.2495, 0.2495, 0], ["Zr", "2a", 0, 0, 0.2465], ["Zr", "4b", 0, 0.5, 0.2521], ["Ti", "2a", 0, 0, 0.7446], ["O", "2a", 0, 0, -0.0012], ["O", "2a", 0, 0, 0.5141], ["O", "4b", 0, 0.5, 0.0032], ["O", "8d", 0.2421, 0, 0.7533], ["O", "8d", 0.25, 0, 0.2558]], "relaxed_in": "r²SCAN", "starting_structure": "an ordered model of a disordered alloy, made by putting other elements into a structure from the Materials Project or the Crystallography Open Database and relaxing it with the learned potential PET-OMat"}, "values": {"band_gap_eV": 4.15, "gap_type": null, "least_direct_gap_eV": null, "band_gap_with_spin_orbit_eV": 4.14}, "ground_state": {"method": "r²SCAN", "program": "dft", "energy_above_hull_meV_per_atom": 10, "band_gap_eV": 3.1, "magnetic_order": "none"}, "notes_on_the_results": {"notes": ["The gap with spin–orbit coupling is HSE06's, less the 0.01 eV that the coupling takes from the gap in r²SCAN on this structure."], "on_the_method": {"known_error": "In our tests on 35 oxides of early transition metals to which it gave over 4 eV, HSE06's gap was always wider than the measured one, mostly an edge of absorption, by 1.0 eV on average."}}, "run_times": {"this_property": ["HSE06 single point with band energies (20 atoms, 3×3×3 k-mesh, bands at 4 k-points): 48 s on 16 vCPUs (AMD EPYC).", "r²SCAN+SOC single point with band energies (20 atoms, 32 k-points, with a search for the band edges over many further k-points): 61 s on 16 vCPUs (AMD EPYC).", "Together these used 29 vCPU-minutes.", "Of these, the runs added for a study of the band edges with spin–orbit coupling (methods run: r²SCAN+SOC) used 16 vCPU-minutes.", "A calculation may also rest on runs that weren't added for it."]}}